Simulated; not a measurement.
{"formula": "C13H14FNO7S", "space_group": "P2_1", "property": "electric field gradients and quadrupole couplings", "method": {"name": "r²SCAN+rVV10", "program": "dft", "known_error": "In our tests on 74 crystals, 83 quadrupole couplings of various elements lay typically 10% from the measured ones, and within 25% four times in five, though small ones can be far off."}, "notes": ["The gradients are for atoms at rest. Vzz is the tensor's principal value of largest size. A coupling is the size of eQVzz/h, for the isotope's tabulated quadrupole moment Q (Stone, IAEA, INDC(NDS)-0833, 2021). A site's number counts its element's sites in the structure's order.", "Our tests had no ²H, and no ¹⁴N in a molecule. Where water or a CH₃, NH₃ or NH₄ group turns, a measured coupling is an average, and can be far smaller.", "The remaining notes are on the crystal's structure and ground state.", "In a crystal of molecules, the gap in r²SCAN+rVV10 was typically 35 to 45% narrower than by G₀W₀ in our tests."], "caution": "Some of these results are doubtful; see the notes after them.", "structure": {"cell": {"a": 6.487, "b": 12.396, "c": 8.456, "beta": 95.93}, "sites": [["C", "2a", 0.0902, 0, 0.1903], ["C", "2a", 0.1032, 0.025, 0.3498], ["C", "2a", 0.1098, 0.893, 0.1405], ["C", "2a", 0.1349, 0.9434, 0.4635], ["C", "2a", 0.1335, 0.8113, 0.2514], ["C", "2a", 0.144, 0.8352, 0.4142], ["C", "2a", 0.1615, 0.9695, 0.6327], ["C", "2a", 0.3264, 0.3948, 0.3718], ["C", "2a", 0.3386, 0.3071, 0.4745], ["C", "2a", 0.3437, 0.4999, 0.4282], ["C", "2a", 0.3665, 0.3246, 0.6374], ["C", "2a", 0.3739, 0.518, 0.5913], ["C", "2a", 0.3837, 0.4298, 0.6919], ["H", "2a", 0.0837, 0.1071, 0.3888], ["H", "2a", 0.1083, 0.8747, 0.015], ["H", "2a", 0.1464, 0.7279, 0.2153], ["H", "2a", 0.172, 0.7869, 0.6253], ["H", "2a", 0.1709, 0.3205, 0.1767], ["H", "2a", 0.1971, 0.0838, 0.7835], ["H", "2a", 0.2546, 0.4441, 0.1379], ["H", "2a", 0.3263, 0.2257, 0.4281], ["H", "2a", 0.289, 0.7182, 0.8828], ["H", "2a", 0.3301, 0.5675, 0.3465], ["H", "2a", 0.3742, 0.2582, 0.721], ["H", "2a", 0.3854, 0.5988, 0.6401], ["H", "2a", 0.4208, 0.3348, 0.161], ["H", "2a", 0.511, 0.6709, 0.9342], ["O", "2a", -0.0011, 0.701, 0.8649], ["O", "2a", 0.1313, 0.5691, 0.0633], ["O", "2a", 0.1716, 0.8994, 0.7375], ["O", "2a", 0.166, 0.7539, 0.5179], ["O", "2a", 0.1784, 0.0732, 0.6651], ["O", "2a", 0.235, 0.1138, 0.9672], ["O", "2a", 0.4347, 0.7237, 0.8665], ["N", "2a", 0.2923, 0.3743, 0.2009], ["S", "2a", 0.0447, 0.1025, 0.0477], ["F", "2a", 0.4096, 0.4467, 0.8502]], "relaxed_in": "r²SCAN+rVV10", "starting_structure": "a measured one from the Crystallography Open Database"}, "values": {"sites": {"C1": {"Vzz_1e21_V_per_m2": -1.77, "asymmetry": 0.25}, "C2": {"Vzz_1e21_V_per_m2": 3.54, "asymmetry": 0.17}, "C3": {"Vzz_1e21_V_per_m2": 3.47, "asymmetry": 0.2}, "C4": {"Vzz_1e21_V_per_m2": -0.89, "asymmetry": 0.85}, "C5": {"Vzz_1e21_V_per_m2": 2.27, "asymmetry": 0.28}, "C6": {"Vzz_1e21_V_per_m2": -3.63, "asymmetry": 0.44}, "C7": {"Vzz_1e21_V_per_m2": 3.55, "asymmetry": 0.82}, "C8": {"Vzz_1e21_V_per_m2": -2.94, "asymmetry": 0.73}, "C9": {"Vzz_1e21_V_per_m2": 2.52, "asymmetry": 0.12}, "C10": {"Vzz_1e21_V_per_m2": 2.55, "asymmetry": 0.15}, "C11": {"Vzz_1e21_V_per_m2": 2.39, "asymmetry": 0.12}, "C12": {"Vzz_1e21_V_per_m2": 2.49, "asymmetry": 0.21}, "C13": {"Vzz_1e21_V_per_m2": -4.43, "asymmetry": 0.79}, "H1": {"Vzz_1e21_V_per_m2": 2.83, "asymmetry": 0.03, "isotope": "2H", "quadrupole_coupling_size_MHz": 0.195, "highest_NQR_line_MHz": 0.148}, "H2": {"Vzz_1e21_V_per_m2": 2.77, "asymmetry": 0.05, "isotope": "2H", "quadrupole_coupling_size_MHz": 0.191, "highest_NQR_line_MHz": 0.146}, "H3": {"Vzz_1e21_V_per_m2": 2.8, "asymmetry": 0.07, "isotope": "2H", "quadrupole_coupling_size_MHz": 0.194, "highest_NQR_line_MHz": 0.148}, "H4": {"Vzz_1e21_V_per_m2": 2.89, "asymmetry": 0.17, "isotope": "2H", "quadrupole_coupling_size_MHz": 0.2, "highest_NQR_line_MHz": 0.158}, "H5": {"Vzz_1e21_V_per_m2": 2.65, "asymmetry": 0.06, "isotope": "2H", "quadrupole_coupling_size_MHz": 0.183, "highest_NQR_line_MHz": 0.14}, "H6": {"Vzz_1e21_V_per_m2": 2.56, "asymmetry": 0.11, "isotope": "2H", "quadrupole_coupling_size_MHz": 0.177, "highest_NQR_line_MHz": 0.138}, "H7": {"Vzz_1e21_V_per_m2": 2.71, "asymmetry": 0.07, "isotope": "2H", "quadrupole_coupling_size_MHz": 0.187, "highest_NQR_line_MHz": 0.144}, "H8": {"Vzz_1e21_V_per_m2": 2.89, "asymmetry": 0.07, "isotope": "2H", "quadrupole_coupling_size_MHz": 0.2, "highest_NQR_line_MHz": 0.153}, "H9": {"Vzz_1e21_V_per_m2": 3.82, "asymmetry": 0.12, "isotope": "2H", "quadrupole_coupling_size_MHz": 0.264, "highest_NQR_line_MHz": 0.206}, "H10": {"Vzz_1e21_V_per_m2": 2.86, "asymmetry": 0.07, "isotope": "2H", "quadrupole_coupling_size_MHz": 0.198, "highest_NQR_line_MHz": 0.152}, "H11": {"Vzz_1e21_V_per_m2": 2.9, "asymmetry": 0.06, "isotope": "2H", "quadrupole_coupling_size_MHz": 0.201, "highest_NQR_line_MHz": 0.153}, "H12": {"Vzz_1e21_V_per_m2": 2.8, "asymmetry": 0.05, "isotope": "2H", "quadrupole_coupling_size_MHz": 0.193, "highest_NQR_line_MHz": 0.147}, "H13": {"Vzz_1e21_V_per_m2": 2.17, "asymmetry": 0.06, "isotope": "2H", "quadrupole_coupling_size_MHz": 0.15, "highest_NQR_line_MHz": 0.115}, "H14": {"Vzz_1e21_V_per_m2": 3.9, "asymmetry": 0.11, "isotope": "2H", "quadrupole_coupling_size_MHz": 0.269, "highest_NQR_line_MHz": 0.21}, "O1": {"Vzz_1e21_V_per_m2": 12.4, "asymmetry": 0.05, "isotope": "17O", "quadrupole_coupling_size_MHz": 7.66, "highest_NQR_line_MHz": 2.3}, "O2": {"Vzz_1e21_V_per_m2": 12.6, "asymmetry": 0.13, "isotope": "17O", "quadrupole_coupling_size_MHz": 7.79, "highest_NQR_line_MHz": 2.33}, "O3": {"Vzz_1e21_V_per_m2": -13.1, "asymmetry": 0.35, "isotope": "17O", "quadrupole_coupling_size_MHz": 8.13, "highest_NQR_line_MHz": 2.38}, "O4": {"Vzz_1e21_V_per_m2": 13.6, "asymmetry": 0.51, "isotope": "17O", "quadrupole_coupling_size_MHz": 8.44, "highest_NQR_line_MHz": 2.42}, "O5": {"Vzz_1e21_V_per_m2": 12.7, "asymmetry": 0.22, "isotope": "17O", "quadrupole_coupling_size_MHz": 7.84, "highest_NQR_line_MHz": 2.33}, "O6": {"Vzz_1e21_V_per_m2": 12.7, "asymmetry": 0.13, "isotope": "17O", "quadrupole_coupling_size_MHz": 7.83, "highest_NQR_line_MHz": 2.34}, "O7": {"Vzz_1e21_V_per_m2": -14.1, "asymmetry": 0.8, "isotope": "17O", "quadrupole_coupling_size_MHz": 8.72, "highest_NQR_line_MHz": 2.38}, "N": {"Vzz_1e21_V_per_m2": 2.79, "asymmetry": 0.32, "Vzz_axis": "towards a neighbouring C", "isotope": "14N", "quadrupole_coupling_size_MHz": 1.38, "highest_NQR_line_MHz": 1.15}, "S": {"Vzz_1e21_V_per_m2": -2.16, "asymmetry": 0.42, "isotope": "33S", "quadrupole_coupling_size_MHz": 3.62, "highest_NQR_line_MHz": 1.86}, "F": {"Vzz_1e21_V_per_m2": 27.5, "asymmetry": 0.18}}}, "ground_state": {"method": "r²SCAN+rVV10", "program": "dft", "energy_above_hull_meV_per_atom": 184, "magnetic_order": "none"}, "notes_on_the_results": {"notes": ["By Löwdin's projections, N's p orbital along the axis of Vzz holds 1.26 electrons, and the two across it 1.42 each on average. These counts move charge from anions to cations, so they compare only between sites with like neighbours, and to about 0.03 electron. In our tests an imbalance of under 0.2 electron followed the gradient poorly.", "Where the asymmetry is near 1, Vzz's sign and axis say little.", "The remaining notes are on the crystal's structure and ground state.", "Its volume ends 6% smaller than in the measured structure from which it began. The calculation leaves out thermal and zero-point expansion."]}, "run_times": {"this_property": ["r²SCAN+rVV10 single point with electric field gradients (74 atoms, 60 k-points): 24 s on 16 vCPUs (AMD EPYC).", "r²SCAN+rVV10 single point (74 atoms, 60 k-points): 63 s on 16 vCPUs (Intel Xeon).", "Together these used 23 vCPU-minutes."]}}